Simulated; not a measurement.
{"formula": "Cd2GaSbO6", "space_group": "R3", "property": "relaxed structure and formation energy", "method": {"name": "r²SCAN", "program": "dft", "known_error": "On oxides and halides in our tests, it missed measured formation enthalpies by 0.07 eV per atom and volumes by 1% on average. Its competing phases and elements may have used any of our builds. Put on one zero, their energies agreed within 0.13 meV per atom in nine of ten, but about one magnetic run in fifty ended in another state."}, "notes": ["A learned potential took the relaxation's first steps, and DFT finished it. No distortion of lower symmetry was looked for, except any that an order of spins or orbitals brings, so the crystal may be unstable against one.", "The values with spin–orbit coupling rest on a further run, with no atom moved. All the others leave it out.", "The hull is built from a list of measured and predicted phases of these elements, in the same method. Most of those were relaxed by a learned potential and then loosely by DFT, which in a few left the potential's cell as it was.", "A label such as Cd1 counts that element's sites, in the structure's order.", "Our list of phases has no other structure of this formula, so none was compared.", "The gap of an oxide of Zn, Cd, In or tetravalent Sn in r²SCAN is often half the real one."], "values": {"formation_energy_eV_per_atom": -1.593, "energy_above_hull_meV_per_atom": 35, "cohesive_energy_eV_per_atom": 4.05, "band_gap_eV": 1.73, "gap_is_direct": true, "least_direct_gap_eV": 1.73, "density_g_per_cm3": 7.47, "volume_Å3_per_atom": 11.39, "magnetic_order": "none", "formation_energy_with_spin_orbit_eV_per_atom": -1.587, "band_gap_with_spin_orbit_eV": 1.73, "least_direct_gap_with_spin_orbit_eV": 1.73, "dimensions_of_bonding": 3, "is_polar": true, "nearest_neighbours_Å": {"Ga–O": 1.97, "Sb–O": 1.98, "Cd–O": 2.2}, "neighbours": {"Cd1": "9 O (3 at 2.20, 3 at 2.59 and 3 at 2.98 Å) [3 more O at 3.24 Å]", "Cd2": "9 O (3 at 2.20, 3 at 2.58 and 3 at 2.99 Å) [3 more O at 3.23 Å]", "Ga": "6 O (3 at 1.97 and 3 at 2.02 Å) [GaO₆ octahedron, angles 88 to 95°]", "Sb": "6 O (3 at 1.98 and 3 at 2.00 Å) [SbO₆ octahedron]", "O1": "1 Sb at 1.98 Å, 1 Ga at 2.02 Å and 3 Cd (1 at 2.20, 1 at 2.59 and 1 at 2.98 Å)", "O2": "1 Ga at 1.97 Å, 1 Sb at 2.00 Å and 3 Cd (1 at 2.20, 1 at 2.58 and 1 at 2.99 Å)"}, "shortest_distances_of_other_pairs_Å": {"Cd–Sb": 3.2, "Cd–Ga": 3.22, "Ga–Sb": 3.84, "Cd–Cd": 3.85}, "lowest_mixture_of_other_formulas": [{"formula": "Cd2Sb2O7", "space_group": "Fd-3m", "share_of_atoms": 0.55, "formation_energy_eV_per_atom": -1.547, "structure_is_from": "the Materials Project"}, {"formula": "CdGa2O4", "space_group": "Fd-3m", "share_of_atoms": 0.35, "formation_energy_eV_per_atom": -1.862, "structure_is_from": "the Materials Project"}, {"formula": "CdO", "space_group": "Fm-3m", "share_of_atoms": 0.1, "formation_energy_eV_per_atom": -1.257, "structure_is_from": "the Materials Project"}], "energy_above_that_mixture_meV_per_atom": 35}, "structure": {"cell": {"a": 5.413, "c": 13.464}, "sites": [["Cd", "3a", 0, 0, 0], ["Cd", "3a", 0, 0, 0.4998], ["Ga", "3a", 0, 0, 0.2391], ["Sb", "3a", 0, 0, 0.7376], ["O", "9b", 0.0733, 0.3385, 0.8166], ["O", "9b", 0.0741, 0.7334, 0.316]], "relaxed_in": "r²SCAN", "before_relaxation": {"source": "a calculated one from the Alexandria database", "space_group": "R3", "cell": {"a": 5.49, "c": 13.733}, "sites": [["Cd", "3a", 0, 0, 0], ["Cd", "3a", 0, 0, 0.4987], ["Ga", "3a", 0, 0, 0.2359], ["Sb", "3a", 0, 0, 0.7332], ["O", "9b", 0.0725, 0.3402, 0.8107], ["O", "9b", 0.0734, 0.7304, 0.3104]]}}, "notes_on_the_results": {"notes": ["Through its 9 O, each Cd shares faces with 1 Ga and 1 Sb, edges with 6 Cd, 3 Ga and 3 Sb, and corners with 6 Cd. Through its 6 O, Ga shares faces with 2 Cd, edges with 6 Cd, and corners with 6 Sb. Through its 6 O, Sb shares faces with 2 Cd, edges with 6 Cd, and corners with 6 Ga.", "The formation energy is relative to hcp Cd, α-Ga, rhombohedral Sb and O₂ molecules.", "No moments survive from a start with parallel spins.", "The band gap is direct, at Γ."]}, "run_times": {"relaxation_and_ground_state": ["The learned potential PET-MAD, first guess at the structure, which DFT may not use (10 atoms): 11 s on 4 vCPUs (AMD EPYC).", "r²SCAN single point, 2 runs (10 atoms): 9 s (4×4×4 k-mesh) and 17 s (98 k-points, spin-polarised) on 4 vCPUs (Intel Xeon).", "r²SCAN relaxation, 2 runs (10 atoms, 98 k-points): 21 s (6 steps) and 23 s (4 steps) on 4 vCPUs (Intel Xeon).", "r²SCAN relaxation (10 atoms, 7×7×7 k-mesh, 2 steps): 9 s on 16 vCPUs (Intel Xeon).", "r²SCAN single point with band energies, 2 runs (10 atoms, 98 k-points): 13 s (bands at 3 k-points) and 22 s (bands at 90 k-points) on 4 vCPUs (Intel Xeon).", "r²SCAN+SOC single point with band energies (10 atoms, 4×4×4 k-mesh, bands at 7 k-points): 23 s on 4 vCPUs (Intel Xeon).", "Together these used 12 vCPU-minutes."]}}